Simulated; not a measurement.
{"formula": "CaNi4O8", "space_group": "R-3m", "property": "core-level binding energy in X-ray photoemission", "of": {"line": "Ca 2p3/2"}, "method": {"name": "r²SCAN+U (U = 2.4 eV on Ni) without the valence electrons' spin–orbit coupling, with a core electron taken out of one atom in a supercell of 78 atoms, and the valence electrons relaxed (ΔSCF)", "program": "dft", "known_error": "We have set no line with a U against a measurement. Without one, r²SCAN's own energies in crystals with a gap were usually too high, by up to 1.3 eV for a 1s line and 3.8 for others."}, "notes": ["The spins were started in the crystal's antiferromagnetic order.", "Counted from the valence band's top, an energy tells as much of that top as of the atom's charge, and a spectrum that is counted from the Fermi level would lie higher.", "The energies are the calculation's own, with no measured line to set their scale. In the supercell, the DFT code's search for a lower state of the electrons was off. Satellites, vibrations and surfaces are left out.", "The remaining notes are on the crystal's structure and ground state.", "In our tests on oxides of divalent Mn or Ni, the gap in r²SCAN with a U was mostly too narrow, by up to 1.8 eV.", "r²SCAN+U can choose the wrong magnetic order, or give one to a crystal that really has none."], "structure": {"cell": {"a": 5.662, "c": 16.746}, "sites": [["Ca", "3a", 0, 0, 0], ["Ni", "3b", 0, 0, 0.5], ["Ni", "9d", 0.5, 0, 0.5], ["O", "6c", 0, 0, 0.2233], ["O", "18h", 0.1557, 0.8443, 0.1073]], "relaxed_in": "r²SCAN+U (U = 2.4 eV on Ni)", "starting_structure": "a calculated one from the Materials Project"}, "values": {"binding_energy_from_the_valence_band_top_eV": 346.91, "counted_from": "the valence band's top"}, "ground_state": {"method": "r²SCAN+U", "program": "dft", "energy_above_hull_meV_per_atom": 24, "magnetic_order": "antiferromagnetic"}, "notes_on_the_results": {"notes": ["The same calculation in plain r²SCAN gives 347.21 eV.", "The hole leaves the supercell charged. The DFT code adds 0.34 eV for its periodic images, with the electrons' permittivity of 3.2 to 8.4 that it gives in PBEsol+U."]}, "run_times": {"this_property": ["r²SCAN+U single point (26 atoms, 36 k-points, spin-polarised): 11 s on 16 vCPUs (AMD EPYC).", "PBEsol+U DFPT permittivity and Born charges with their ground state (26 atoms, 98 k-points, 128-point k-mesh for the field's response in a reduced basis, spin-polarised): 8.4 min on 32 vCPUs (AMD EPYC).", "pydefect, image-charge correction: 2 s on 4 vCPUs (AMD EPYC).", "r²SCAN+U ΔSCF core-level binding energy from a ground state and a core-hole run (78 atoms, 12 k-points, spin-polarised): 6.5 min on 16 vCPUs (AMD EPYC).", "r²SCAN single point (26 atoms, 36 k-points, spin-polarised): 11 s on 16 vCPUs (AMD EPYC).", "r²SCAN ΔSCF core-level binding energy from a ground state and a core-hole run (78 atoms, 12 k-points, spin-polarised): 6.1 min on 16 vCPUs (AMD EPYC).", "Together these used 8.0 vCPU-hours."]}}